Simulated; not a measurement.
{"formula": "MoIr5", "space_group": "Cmmm", "property": "relaxed structure and formation energy", "method": {"name": "r²SCAN", "program": "dft", "known_error": "On alloys and other crystals with few anions or none in our tests, it missed measured formation enthalpies by 0.05 eV per atom and volumes by 1.5% on average. Its competing phases and elements may have used any of our builds. Put on one zero, their energies agreed within 0.13 meV per atom in nine of ten, but about one magnetic run in fifty ended in another state."}, "notes": ["A learned potential took the relaxation's first steps, and DFT finished it. No distortion of lower symmetry was looked for, except any that an order of spins or orbitals brings, so the crystal may be unstable against one.", "The values with spin–orbit coupling rest on a further run, with no atom moved. All the others leave it out.", "The hull is built from a list of measured and predicted phases of these elements, in the same method. Most of those were relaxed by a learned potential and then loosely by DFT, which in a few left the potential's cell as it was.", "In our tests the cohesive energies of 22 transition metals missed by 0.4 eV per atom on average, and a compound carries its elements' errors in proportion.", "The states at the Fermi level are averaged over about 0.1 eV.", "A label such as Ir1 counts that element's sites, in the structure's order.", "The formation energy is relative to bcc Mo and fcc Ir.", "Our list of phases has no other structure of this formula, so none was compared."], "structure": {"cell": {"a": 3.859, "b": 11.534, "c": 3.874}, "sites": [["Mo", "2a", 0, 0, 0], ["Ir", "2c", 0.5, 0, 0.5], ["Ir", "4i", 0, 0.3395, 0], ["Ir", "4j", 0, 0.1659, 0.5]], "relaxed_in": "r²SCAN", "before_relaxation": {"source": "a calculated one from the Alexandria database", "space_group": "Cmmm", "cell": {"a": 3.888, "b": 11.635, "c": 3.895}, "sites": [["Mo", "2a", 0, 0, 0], ["Ir", "2c", 0.5, 0, 0.5], ["Ir", "4i", 0, 0.3395, 0], ["Ir", "4j", 0, 0.1657, 0.5]]}}, "values": {"formation_energy_eV_per_atom": -0.223, "energy_above_hull_meV_per_atom": 17, "cohesive_energy_eV_per_atom": 7.1, "band_gap_eV": 0.0, "states_at_fermi_level_per_eV_per_atom": 0.66, "unenhanced_sommerfeld_coefficient_mJ_per_K2_per_mol_of_atoms": 1.54, "density_g_per_cm3": 20.36, "volume_Å3_per_atom": 14.37, "magnetic_order": "none", "formation_energy_with_spin_orbit_eV_per_atom": -0.221, "band_gap_with_spin_orbit_eV": 0.0, "states_at_fermi_level_with_spin_orbit_per_eV_per_atom": 0.68, "dimensions_of_bonding": 3, "is_polar": false, "nearest_neighbours_Å": {"Mo–Ir": 2.67, "Ir–Ir": 2.68}, "neighbours": {"Mo": "12 Ir (4 at 2.67, 4 at 2.72 and 4 at 2.73 Å) [cuboctahedron]", "Ir1": "8 Ir (4 at 2.68 and 4 at 2.72 Å) and 4 Mo at 2.73 Å [cuboctahedron]", "Ir2": "2 Mo at 2.67 Å and 10 Ir at 2.68 to 2.83 Å [cuboctahedron]", "Ir3": "10 Ir at 2.72 to 2.79 Å and 2 Mo at 2.72 Å [cuboctahedron]"}, "shortest_distances_of_other_pairs_Å": {"Mo–Mo": 3.86}, "lowest_mixture_of_other_formulas": [{"formula": "MoIr8", "space_group": "I4/mmm", "share_of_atoms": 0.6, "formation_energy_eV_per_atom": -0.161, "structure_is_from": "OQMD"}, {"formula": "MoIr3", "space_group": "P6_3/mmc", "share_of_atoms": 0.4, "formation_energy_eV_per_atom": -0.36, "structure_is_from": "the Materials Project"}], "energy_above_that_mixture_meV_per_atom": 17}, "notes_on_the_results": {"notes": ["The relaxed crystal is itself among the listed phases, one from Alexandria.", "No lower state came from starting with parallel or opposed spins."]}, "run_times": {"relaxation_and_ground_state": ["The learned potential PET-MAD, first guess at the structure, which DFT may not use (6 atoms): 14 s on 4 vCPUs (Intel Xeon).", "r²SCAN single point, 8 runs: from 5 s (6 atoms, 378 k-points, light settings) to 18 s (12 atoms, 189 k-points, spin-polarised, light settings) on 4 vCPUs, summing to 82 s.", "r²SCAN single point, 4 runs: from 4 s (6 atoms, 378 k-points, spin-polarised, light settings) to 18 s (12 atoms, 270 k-points, spin-polarised, light settings) on 16 vCPUs (AMD EPYC), summing to 39 s.", "r²SCAN relaxation, 2 runs (6 atoms): 9 s (480 k-points, 5 steps) and 18 s (972 k-points, 4 steps) on 4 vCPUs.", "r²SCAN single point with band energies (6 atoms, 480 k-points, bands at 375 k-points): 24 s on 4 vCPUs (Intel Xeon 6975P-C).", "r²SCAN single point with density of states (6 atoms, 288 k-points, 2,304-point k-mesh for the density of states): 16 s on 4 vCPUs (Intel Xeon Platinum 8488C).", "r²SCAN+SOC single point with density of states (6 atoms, 288 k-points, 2,304-point k-mesh for the density of states): 20 s on 16 vCPUs (AMD EPYC).", "Together these used 27 vCPU-minutes."]}}